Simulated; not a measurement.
{"formula": "YB4", "space_group": "P4/mbm", "property": "relaxed structure and ground state", "method": {"name": "r²SCANh", "program": "dft", "in_general": "The crystal is relaxed with density functional theory in a plane-wave PAW code, using r²SCANh, a hybrid of r²SCAN with a tenth of exact exchange, with spin. DFT starts from a learned potential's guess (PET-MAD or PET-OMat) where that lies near the starting structure, and from the starting structure too where the guess goes far. A few collinear magnetic orders are tried wherever a moment survives, and the relaxation keeps the starting symmetry unless such an order lowers it. All this is at 0 K, for perfectly ordered crystals, without zero-point energy, spin–orbit coupling, a Hubbard U or long-range dispersion forces. Here r²SCAN relaxes each crystal first and searches its magnetic orders. r²SCANh then relaxes it again on a coarser k-mesh, and its energy is corrected to the usual mesh by the change that r²SCAN shows between the two. That leaves an error of about 2 meV per atom in an insulator, and up to 20 in a metal. Where both functionals give a crystal no moments and a gap of over 0.15 eV, and r²SCAN shows that the coarser mesh displaces its structure, that is corrected in the same way."}, "notes": ["r²SCANh began from r²SCAN's result, and ran on a coarser k-mesh. Its energy is corrected to the usual mesh by the change that r²SCAN shows between the two, which in a metal leaves it uncertain by 5 to 20 meV per atom."], "values": {"volume_Å3_per_atom": 10.1, "density_g_per_cm3": 4.34, "formation_energy_eV_per_atom": -0.663, "band_gap_eV": 0.0, "magnetic_order": "none"}, "structure": {"cell": {"a": 7.093, "c": 4.015}, "sites": [["Y", "4g", 0.1807, 0.6807, 0], ["B", "4e", 0, 0, 0.2038], ["B", "4h", 0.413, 0.913, 0.5], ["B", "8j", 0.0385, 0.1754, 0.5]], "relaxed_in": "r²SCANh", "starting_structure": "a calculated one from the Materials Project", "before_relaxation": {"space_group": "P4/mbm", "cell": {"a": 7.104, "c": 4.019}, "sites": [["Y", "4g", 0.1823, 0.6823, 0], ["B", "4e", 0, 0, 0.203], ["B", "4h", 0.4128, 0.9128, 0.5], ["B", "8j", 0.0383, 0.1758, 0.5]]}}, "notes_on_the_results": {"notes": ["Relaxed YB₄: space group P4/mbm, 20 atoms in the primitive cell, 10.10 Å³ per atom, 4.34 g/cm³", "Neighbours: Y has 18 B at 2.73 to 3.08 Å and 5 Y (1 at 3.63 and 4 at 3.68 Å). B1 has 5 B (1 at 1.64 and 4 at 1.74 Å) and 4 Y at 2.73 Å. B2 has 3 B (2 at 1.72 and 1 at 1.75 Å) and 6 Y (4 at 2.84 and 2 at 3.08 Å). B3 has 5 B (1 at 1.72, 2 at 1.74 and 2 at 1.80 Å) and 4 Y (2 at 2.74 and 2 at 2.83 Å).", "Formation energy: −0.663 eV per atom, from hcp Y (space group P6_3/mmc, ferromagnetic in the lowest state that our search found in r²SCANh, unlike the real metal; the moments lower it by about 75 meV per atom) and α-rhombohedral B (space group R-3m).", "Magnetism: no moments.", "r²SCAN had relaxed the crystal to 10.13 Å³ per atom.", "Band gap (r²SCANh): none, so it is a metal."]}, "run_times": {"this_calculation": ["r²SCAN single point, 4 runs (20 atoms): from 5 s (54 k-points) to 17 s (160 k-points, light settings) on 4 vCPUs, summing to 42 s.", "r²SCAN single point, 2 runs (20 atoms, 432 k-points): 5 to 7 s each on 16 vCPUs (AMD EPYC).", "r²SCAN relaxation (20 atoms, 180 k-points, 5 steps): 8 s on 16 vCPUs (AMD EPYC).", "r²SCANh relaxation (20 atoms, 54 k-points, 6 steps): 80 s on 16 vCPUs (AMD EPYC).", "Together these used 29 vCPU-minutes."]}}